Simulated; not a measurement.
{"formula": "RhPdPt14", "space_group": "Amm2", "property": "magnetic ground state among collinear orders", "method": {"name": "r²SCAN", "program": "dft", "known_error": "On metals with no moment on V to Ni or in an f shell in our tests, it told rightly whether a magnet has a net moment or is an antiferromagnet in 4 of 7, gave moments to 7 of 18 that have no magnetic order, and made weak magnets' moments several times too large. Its competing phases and elements may have used any of our builds. Put on one zero, their energies agreed within 0.13 meV per atom in nine of ten, but about one magnetic run in fifty ended in another state."}, "notes": ["The moments are spins alone, and a site's is that within a sphere whose radius is about 0.4 of its atom's shortest bond.", "A label such as Pt1 counts that element's sites, in the structure's order.", "The values with spin–orbit coupling rest on a further run, with no atom moved and the spins started along c. All the others leave it out.", "The magnetic orders were compared without spin–orbit coupling, which is strong on Rh, and can change which is lowest.", "r²SCAN can give a metal moments that are too large, or that the real one lacks, and can choose the wrong order."], "caution": "Some of these results are doubtful; see the notes after them.", "values": {"magnetic_order": "ferromagnetic", "kind_of_order_is_decided_in_this_method": true, "net_moment_μB_per_formula_unit": 6.42, "magnetisation_T": 0.31, "site_moments_μB": {"Rh": 1.18, "Pd": 0.43, "Pt1": 0.36, "Pt2": 0.27, "Pt3": 0.39, "Pt4": 0.33, "Pt5": 0.42, "Pt6": 0.31, "Pt7": 0.37}, "spin_polarisation_at_fermi_level_percent": -10, "with_spin_orbit": {"sizes_of_spin_moments_μB": {"Rh": 0.78, "Pd": 0.24, "Pt": 0.18}, "net_spin_moment_μB_per_formula_unit": 3.4}, "without_it_on_the_same_k_points": {"sizes_of_spin_moments_μB": {"Rh": 1.11, "Pd": 0.39, "Pt": {"from": 0.28, "to": 0.39}}, "net_spin_moment_μB_per_formula_unit": 6.25}, "list_of_orders": [{"order": "parallel spins", "energy_meV_per_magnetic_atom": 0}, {"order": "spins opposed in none of the Rh–Rh pairs at 5.53 Å and all at 9.21 Å (0.3 μB on Pd and 0.2 μB on Pt)", "energy_meV_per_magnetic_atom": 38}, {"order": "spins opposed in 2/3 of the Rh–Rh pairs at 5.53 Å and none at 9.21 Å (0.1 μB on Pd and no moment on Pt)", "energy_meV_per_magnetic_atom": 62}, {"order": "spins opposed in 2/3 of the Rh–Rh pairs at 5.53 Å and all at 9.21 Å (0.9 μB on Rh, 0.1 μB on Pd and no moment on Pt)", "energy_meV_per_magnetic_atom": 69}]}, "structure": {"cell": {"a": 9.218, "b": 5.527, "c": 9.585}, "sites": [["Rh", "2a", 0, 0, 0], ["Pd", "2a", 0, 0, 0.4995], ["Pt", "2b", 0.5, 0, 0.1668], ["Pt", "2b", 0.5, 0, 0.6671], ["Pt", "4c", 0.2461, 0, 0.8343], ["Pt", "4c", 0.2494, 0, 0.3337], ["Pt", "4d", 0, 0.2499, 0.2494], ["Pt", "4e", 0.5, 0.2498, 0.917], ["Pt", "8f", 0.2472, 0.2492, 0.0834]], "relaxed_in": "r²SCAN", "starting_structure": "a calculated one from the Alexandria database"}, "ground_state": {"method": "r²SCAN", "program": "dft", "energy_above_hull_meV_per_atom": 41}, "notes_on_the_results": {"notes": ["By their coarse meshes of k-points, the list's energies can be several meV off.", "The polarisation is averaged over about 0.1 eV, and is negative since it favours the minority spin.", "This is the lowest state found from 19 collinear starts. The list's distances and energies, per Rh, are from rougher runs with fewer k-points, on the structure relaxed from parallel spins. With the two compared states relaxed and with the full k-points, the best other state lies 33 meV per Rh higher. Most of the moment lies outside the spheres of the atoms that count as magnetic, so these energies aren't couplings between those atoms' spins. The list leaves out further states, from +73 up."]}}